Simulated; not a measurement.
{"formula": "CdBr2", "space_group": "P6_3mc", "property": "large polarons", "method": {"name": "r²SCAN+rVV10, by Fröhlich's model and Feynman's solution of it, from the band masses, the Born charges and the vibrations at Γ, with the response to a field in r²SCAN", "program": "dft", "known_error": "In our tests on six simple semiconductors and halides, the electrons' coupling lay within 20% of the value that follows from measurements in five (listed by Devreese, arXiv:cond-mat/0004497) and was half of it in CuCl (whose measured phonon we took from memory), and holes, edges of d or f bands and compounds of Pb, Bi or Po weren't tested."}, "notes": ["Spin–orbit coupling is left out. Where an edge is made of the levels of Br, other than s levels, it can change that carrier's mass severalfold, and the other values change with the mass.", "Masses are in electron masses, at the polar phonons' energy from each band edge, and α is the Fröhlich coupling. The model leaves out short-range forces, which can trap a carrier whatever its α.", "Here k is in the reciprocal vectors of the cell that is given.", "The remaining notes are on the crystal's structure and ground state.", "The gap of a halide in r²SCAN+rVV10 is typically 25 to 35% too narrow, by our tests."], "caution": "Some of these results are doubtful; see the notes after them.", "values": {"electron_frohlich_coupling": 1.64, "electron_polaron_binding_meV": 34, "electron_polaron_mass_m_e": 0.39, "hole_frohlich_coupling": null, "hole_polaron_binding_meV": null, "hole_polaron_mass_m_e": null, "mean_longitudinal_polar_phonon_meV": 20}, "structure": {"cell": {"a": 3.98, "c": 12.567}, "sites": [["Cd", "2b", "1/3", "2/3", 0], ["Br", "2a", 0, 0, 0.1246], ["Br", "2b", "1/3", "2/3", 0.3753]], "relaxed_in": "r²SCAN+rVV10", "starting_structure": "a calculated one from the Materials Project"}, "ground_state": {"method": "r²SCAN+rVV10", "program": "dft", "energy_above_hull_meV_per_atom": 0, "magnetic_order": "none"}, "notes_on_the_results": {"notes": ["ε∞ is 3.85 and ε₀ is 7.46, and 1/ε∞ − 1/ε₀, as a mean over directions, is 0.120. The longitudinal polar modes that screen most lie between 17 and 22 meV.", "Electrons, at Γ: the conductivity mass is 0.28, and α uses ⟨√m⟩² = 0.28. Summed over the polar modes, α is 1.64, and with a mean phonon of 20 meV the length √(ħ/2mω) is 25.8 Å. The polaron is bound by 34.3 meV, and its mass is 0.39.", "Holes, at a point near k = (0.1, 0, 0): the conductivity mass is 2.1, and α uses ⟨√m⟩² = 3.0. Summed over the polar modes, α is 5.41, and with a mean phonon of 20 meV the length √(ħ/2mω) is 7.9 Å. The polaron is bound by 120 meV, and its mass is 34. With the band's anisotropy, the coupling adds to the polaron's mass, to first order, as α = 8.25 would in a round band. By direction and band, the masses run from about 0.47 to 29 or more, so one mass stands for them only roughly. The polaron's mass is unsure, since at so strong a coupling it rises steeply with any error in α, and the carrier may trap itself. None of these numbers for the holes counts as a value, since in r²SCAN+rVV10 another valley, or a flat stretch of the band, lies within 0.05 eV of their edge, and the model leaves that out.", "Each band within 0.12 eV of an edge is calculated out to 0.4 Å⁻¹ from it, and interpolated smoothly between the calculated directions. The conductivity mass is from the carriers' mean squared speed in those bands, by Boltzmann's weights. Their kT is set to two fifths of the phonons' energy, so that a parabolic band's current would be carried at that energy.", "For the coupling and the range of masses, a band is taken as a parabola in each direction, which understates α and the polaron's mass where it flattens further out. Where it doesn't reach the phonons' energy, the parabola is fitted where it comes nearest to that, and is rough. In the coupling, a split-off band counts by its Boltzmann factor at 300 K, or is left out if it's over 0.04 eV away and flat in some direction. A polaron's mass is the conductivity mass times the factor that Feynman's whole solution gives for the ellipsoid that best fits its band.", "The lowest vibration at Γ, at 19 cm⁻¹, is too near zero to tell whether the crystal would distort."]}, "run_times": {"this_property": ["r²SCAN+rVV10 finite-difference Γ-point phonons with their ground state (6 atoms, 72 k-points): 12 s on 16 vCPUs (Intel Xeon).", "r²SCAN DFPT permittivity and Born charges with their ground state (6 atoms, 72 k-points, further k-points of its own for the field's response): 31 s on 4 vCPUs (Intel Xeon).", "r²SCAN+rVV10 single point with band energies, 5 runs (6 atoms, 72 k-points): from 9 s (bands at 9 k-points) to 15 s (bands at 91 k-points) on 4 vCPUs (Intel Xeon), summing to 57 s.", "Together these used 9.1 vCPU-minutes."]}}